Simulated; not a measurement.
{"formula": "WO3", "space_group": "P2_1/c", "property": "the gap, split-off energies, and Rashba and valley splittings of an insulator", "method": {"name": "a study of the band edges with spin–orbit coupling, starting from the crystal as relaxed in r²SCAN", "program": "dft", "settings": {"functional": "r2SCAN"}, "run_in": "r²SCAN with spin–orbit coupling", "as_run": ["The DFT code calculated the crystal again in r²SCAN with spin–orbit coupling, self-consistently and with no atom moved."], "in_general": "The DFT code finds the band edges self-consistently with spin–orbit coupling, on the ground state's structure. A Rashba or other linear coefficient is half the slope at which the spins' branches part, from where time reversal joins them. In r²SCAN, split-off energies lie typically 5% under the measurements in Carrier and Wei (arXiv:cond-mat/0403409). One giant Rashba splitting matches Sakano's photoemission (arXiv:1205.3005). The gaps are too narrow. The DFT code gives the levels and spins. Our own scripts take their differences and slopes, and take the crystal field out of a split-off energy by Hopfield's model."}, "notes": ["The DFT code calculated the crystal again in r²SCAN with spin–orbit coupling, self-consistently and with no atom moved.", "The crystal has an inversion, which with time reversal keeps every level twofold, so no band's spins are split."], "values": {"band_gap_with_spin–orbit_coupling_in_r²SCAN_in_eV": 1.96, "split-off_energy_of_the_valence_edge_in_r²SCAN_in_eV": null, "spin_splitting_at_the_valence_edge_in_r²SCAN_in_meV": 0, "linear_coefficient_of_the_valence_edge's_spin_splitting_in_r²SCAN_in_eV_Å": 0, "share_of_Rashba's_pattern_in_the_valence_edge's_spins_in_r²SCAN_in_%": 0, "share_of_the_valence_edge's_spins_on_one_axis_in_r²SCAN_in_%": null, "overall_share_of_the_valence_edge's_spins_on_one_axis_in_r²SCAN_in_%": null, "split-off_energy_of_the_conduction_edge_in_r²SCAN_in_eV": null, "spin_splitting_at_the_conduction_edge_in_r²SCAN_in_meV": 0, "linear_coefficient_of_the_conduction_edge's_spin_splitting_in_r²SCAN_in_eV_Å": 0, "share_of_Rashba's_pattern_in_the_conduction_edge's_spins_in_r²SCAN_in_%": 0, "share_of_the_conduction_edge's_spins_on_one_axis_in_r²SCAN_in_%": null, "overall_share_of_the_conduction_edge's_spins_on_one_axis_in_r²SCAN_in_%": null, "valley_splitting_of_the_valence_edge_in_r²SCAN_in_meV": 0}, "structure": {"cell": {"a": 7.341, "b": 7.554, "c": 10.603, "beta": 133.12}, "sites": [["W", "4e", 0.0331, 0.0301, 0.2807], ["W", "4e", 0.4688, 0.5255, 0.7168], ["O", "4e", 0.0229, 0.2406, 0.7353], ["O", "4e", 0.2134, 0.0106, 0.9951], ["O", "4e", 0.2238, 0.0355, 0.5055], ["O", "4e", 0.2787, 0.5339, 0.2787], ["O", "4e", 0.2801, 0.5336, 0.7807], ["O", "4e", 0.5026, 0.7405, 0.2206]], "relaxed_in": "r²SCAN", "starting_structure": "a measured one from the Crystallography Open Database"}, "notes_on_the_results": {"notes": ["Band gap with the coupling: 1.96 eV, direct, at Γ, against 2.04 eV without it.", "Without the coupling, neither edge is a threefold level that lies clear of the other bands, so no split-off energy is given."]}, "run_times": {"this_calculation": ["r²SCAN+SOC single point with band energies (32 atoms, 3×3×3 k-mesh, with a search for the band edges over many further k-points): 26 s on 16 vCPUs (AMD EPYC)."]}}